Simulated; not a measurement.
{"formula": "LiB2N2H11", "space_group": "P2_1/c", "property": "spin–orbit splittings at the band edges", "method": {"name": "r²SCAN with spin–orbit coupling", "program": "dft", "known_error": "In our tests on 11 semiconductors with no atom heavier than tellurium, r²SCAN's split-off energies were typically 5% under the measured ones (in Carrier and Wei, arXiv:cond-mat/0403409), while its gaps are usually too narrow, and its spin splittings have had only one test against measurement (Sakano et al., arXiv:1205.3005)."}, "notes": ["The bands, and so the gap, were made self-consistent with spin–orbit coupling, with no atom moved.", "The crystal has an inversion, which with time reversal keeps every level twofold, so no band's spins are split.", "Coordinates of k are in the reciprocal axes of the conventional cell.", "The remaining notes are on the crystal's structure and ground state.", "The gap in r²SCAN+rVV10 is typically 20 to 30% too narrow, by our tests."], "values": {"r²SCAN_gap_without_the_coupling_eV": 5.4, "r²SCAN_gap_with_the_coupling_eV": 5.4, "valence_top_at": "near k = (0.08, 0, 0.42)", "conduction_bottom_at": "Γ", "valence_spin_splitting_meV": 0, "valence_spin_splitting_coefficient_α_eV_Å": 0, "conduction_spin_splitting_meV": 0, "conduction_spin_splitting_coefficient_α_eV_Å": 0}, "structure": {"cell": {"a": 6.765, "b": 14.346, "c": 5.021, "beta": 99.48}, "sites": [["Li", "4e", 0.0903, 0.0828, 0.1999], ["B", "4e", 0.0611, 0.587, 0.7746], ["B", "4e", 0.4291, 0.1445, 0.0994], ["N", "4e", 0.0038, 0.6516, 0.9945], ["N", "4e", 0.4554, 0.1237, 0.7967], ["H", "4e", 0.0828, 0.2055, 0.5883], ["H", "4e", 0.0827, 0.0367, 0.821], ["H", "4e", 0.1185, 0.6282, 0.5842], ["H", "4e", 0.129, 0.6834, 0.0942], ["H", "4e", 0.1971, 0.5344, 0.8751], ["H", "4e", 0.2746, 0.1891, 0.0933], ["H", "4e", 0.344, 0.0818, 0.7011], ["H", "4e", 0.4105, 0.5925, 0.7158], ["H", "4e", 0.419, 0.0707, 0.2159], ["H", "4e", 0.4278, 0.6893, 0.2921], ["H", "4e", 0.4528, 0.1842, 0.6884]], "relaxed_in": "r²SCAN+rVV10", "starting_structure": "a calculated one from the Materials Project"}, "ground_state": {"method": "r²SCAN+rVV10", "program": "dft", "energy_above_hull_meV_per_atom": 42, "magnetic_order": "none"}, "notes_on_the_results": {"notes": ["Without the coupling, neither edge is a threefold level that lies clear of the other bands, so no split-off energy is given."]}, "run_times": {"this_property": ["r²SCAN single point, 2 runs (64 atoms): 6 s (20 k-points) and 13 s (80 k-points) on 16 vCPUs (AMD EPYC).", "r²SCAN single point with band energies, 3 runs (64 atoms, 20 k-points): from 10 s (bands at 31 k-points) to 23 s (bands at 64 k-points) on 16 vCPUs (AMD EPYC), summing to 44 s.", "r²SCAN+SOC single point with band energies (64 atoms, 20 k-points, with a search for the band edges over many further k-points): 25 s on 16 vCPUs (AMD EPYC).", "Together these used 23 vCPU-minutes."]}}